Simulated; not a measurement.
{"formula": "CaCrC", "space_group": "P4/nmm", "property": "electric field gradients and quadrupole couplings", "method": {"name": "r²SCAN+rVV10", "program": "dft", "known_error": "In our tests on 74 crystals, none a known magnet or with a U, 83 quadrupole couplings lay typically 10% from the measured ones, but small ones can be far off, and in four salts with nearly degenerate d orbitals Fe's Mössbauer splittings were mostly 1.6 to 3 times too large."}, "notes": ["The gradients are for atoms at rest. Vzz is the tensor's principal value of largest size. A coupling is the size of eQVzz/h, for the isotope's tabulated quadrupole moment Q (Stone, IAEA, INDC(NDS)-0833, 2021).", "The gradients are those of the magnetic state, whose order, uneven filling of the orbitals or slight distortion can give a site a gradient or an asymmetry that the structure's symmetry forbids. Where it makes a site's atoms differ, the largest is given. An NQR line leaves out the hyperfine field of that order, which would split it.", "The remaining notes are on the crystal's structure and ground state.", "r²SCAN puts the magnetic metals Cr, Fe and Co too low in energy beside many of their compounds, so one that has been made can seem unstable, most of all where that element is among its competing phases.", "r²SCAN+rVV10 can give a metal moments that are too large, or that the real one lacks, and can choose the wrong order."], "caution": "Some of these results are doubtful; see the notes after them.", "values": {"sites": {"Ca": {"Vzz_1e21_V_per_m2": -2.5, "asymmetry": 0.0, "Vzz_axis": "along c", "isotope": "43Ca", "quadrupole_coupling_size_MHz": 2.46, "highest_NQR_line_MHz": 0.528}, "Cr": {"Vzz_1e21_V_per_m2": 0.86, "asymmetry": 0.0, "isotope": "53Cr", "quadrupole_coupling_size_MHz": 3.11, "highest_NQR_line_MHz": 1.55}, "C": {"Vzz_1e21_V_per_m2": 0.65, "asymmetry": 0.0}}}, "structure": {"origin_choice": 2, "cell": {"a": 3.35, "c": 8.635}, "sites": [["Ca", "2c", 0.25, 0.25, 0.2967], ["Cr", "2a", 0.75, 0.25, 0], ["C", "2c", 0.25, 0.25, 0.8607]], "relaxed_in": "r²SCAN+rVV10", "starting_structure": "a calculated one from the Alexandria database"}, "ground_state": {"method": "r²SCAN+rVV10", "program": "dft", "energy_above_hull_meV_per_atom": 125, "magnetic_order": "antiferromagnetic"}, "notes_on_the_results": {"notes": ["At Cr and C, a coarser mesh of k-points may change the gradient by up to a quarter, or by 0.04 × 10²¹ V/m² where it is small."]}, "run_times": {"this_property": ["r²SCAN+rVV10 single point with electric field gradients, 2 runs (12 atoms, spin-polarised): 16 s (484 k-points) and 26 s (968 k-points) on 16 vCPUs (AMD EPYC)."]}}